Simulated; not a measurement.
{"series": "Core levels after adsorption of trimethylsilyl compounds, Me3SiX, on bare Pt(111)", "what_changes": "the group X", "about": "These values are gathered from the members' own records, and the series may have further members that aren't given here. A pair of members is compared in the methods that have both. The methods disagree on it if two put it in opposite orders, each by more than any stated margin, and it's otherwise too close to tell if one is within that margin. Signs are counted likewise. A percentage is null where the mean size is within the margin. Agreement between methods doesn't show that they're right.", "quantities": [{"quantity": "Si 2p3/2 binding energy from the Fermi level, in eV", "methods_and_checks": ["Plane-wave PAW DFT in VASP 6.6.1, as the difference of total energies with and without a core hole, corrected on a surface for the hole's periodic images. Each functional takes the same structure, which r²SCAN+rVV10 in our DFT code relaxed, mostly from a learned potential's proposal. Each element's binding energies are tied to one measured line, so the functionals' agreement on their size shows little, and it's their changes between members that test them. The runs have a frozen core, and on our test molecules r²SCAN's 2p shifts of Al, Si, P and S were on average 6 to 7% larger than all-electron PySCF's, by up to 0.6 eV, and some metals' were off by as large a share or more. A small shift whose initial- and final-state parts nearly cancel can be off by a larger one. A member with unlike atoms of an element gives the sort that its note names. Unless the quantity names an element, that atom can be of another element from one member to the next, as the one that binds comes first. Outside metals each face has its own zero, its vacuum level, so a change of binding energy between faces includes that of their potentials, and spectra wouldn't show it as it stands. Members can differ in their site and coverage, and their own records have the known errors."], "members": [{"member": "SiMe3Cl", "note": "2p3/2 of Si in SiMe3Cl, bonded to 3 C and Cl; its sort is unchecked against measurements", "r²SCAN": 100.69, "RPBE": 100.68, "PBEsol": 100.57}, {"member": "SiMe3(NMe2)", "note": "2p3/2 of Si in SiMe3(NMe2), bonded to N and 3 C; its sort is unchecked against measurements", "r²SCAN": 100.58, "RPBE": 100.6, "PBEsol": 100.51}], "agreement": {"margin": 0.1, "all methods": {"on_each_member's_sign": {"agree": 2, "disagree": 0}, "on_each_pair's_order": {"agree": 0, "disagree": 0, "too_close_to_tell": 1}}, "RPBE against r²SCAN": {"on_each_member's_sign": {"agree": 2, "disagree": 0}, "on_each_pair's_order": {"agree": 0, "disagree": 0, "too_close_to_tell": 1}, "mean_difference": 0.005, "mean_absolute_difference_as_percent_of_the_mean_size": 0.0, "mean_absolute_difference_in_changes_between_members_as_percent_of_their_mean_size": 27.3}, "PBEsol against r²SCAN": {"on_each_member's_sign": {"agree": 2, "disagree": 0}, "on_each_pair's_order": {"agree": 0, "disagree": 0, "too_close_to_tell": 1}, "mean_difference": -0.095, "mean_absolute_difference_as_percent_of_the_mean_size": 0.1, "mean_absolute_difference_in_changes_between_members_as_percent_of_their_mean_size": 45.5}}}, {"quantity": "shift of the named atom's line from the free molecule's, in eV", "methods_and_checks": ["Plane-wave PAW DFT in VASP 6.6.1, as the difference of total energies with and without a core hole, corrected on a surface for the hole's periodic images. Each functional takes the same structure, which r²SCAN+rVV10 in our DFT code relaxed, mostly from a learned potential's proposal. Each element's binding energies are tied to one measured line, so the functionals' agreement on their size shows little, and it's their changes between members that test them. The runs have a frozen core, and on our test molecules r²SCAN's 2p shifts of Al, Si, P and S were on average 6 to 7% larger than all-electron PySCF's, by up to 0.6 eV, and some metals' were off by as large a share or more. A small shift whose initial- and final-state parts nearly cancel can be off by a larger one. A member with unlike atoms of an element gives the sort that its note names. Unless the quantity names an element, that atom can be of another element from one member to the next, as the one that binds comes first. Outside metals each face has its own zero, its vacuum level, so a change of binding energy between faces includes that of their potentials, and spectra wouldn't show it as it stands. Members can differ in their site and coverage, and their own records have the known errors."], "members": [{"member": "SiMe3Cl", "note": "2p3/2 of Si in SiMe3Cl, bonded to 3 C and Cl; counted from free SiMe3Cl's Si bonded to 3 C and Cl; its sort is unchecked against measurements", "r²SCAN": -0.44, "RPBE": -0.6, "PBEsol": -0.49}, {"member": "SiMe3(NMe2)", "note": "2p3/2 of Si in SiMe3(NMe2), bonded to N and 3 C; counted from free SiMe3(NMe2)'s Si bonded to N and 3 C; its sort is unchecked against measurements", "r²SCAN": 0.51, "RPBE": 0.35, "PBEsol": 0.49}], "agreement": {"margin": 0.1, "all methods": {"on_each_member's_sign": {"agree": 2, "disagree": 0}, "on_each_pair's_order": {"agree": 1, "disagree": 0}}, "RPBE against r²SCAN": {"on_each_member's_sign": {"agree": 2, "disagree": 0}, "on_each_pair's_order": {"agree": 1, "disagree": 0}, "mean_difference": -0.16, "mean_absolute_difference_as_percent_of_the_mean_size": 33.7, "mean_absolute_difference_in_changes_between_members_as_percent_of_their_mean_size": 0.0}, "PBEsol against r²SCAN": {"on_each_member's_sign": {"agree": 2, "disagree": 0}, "on_each_pair's_order": {"agree": 1, "disagree": 0}, "mean_difference": -0.035, "mean_absolute_difference_as_percent_of_the_mean_size": 7.4, "mean_absolute_difference_in_changes_between_members_as_percent_of_their_mean_size": 3.2}}}, {"quantity": "C 1s binding energy from the Fermi level, in eV", "methods_and_checks": ["Plane-wave PAW DFT in VASP 6.6.1, as the difference of total energies with and without a core hole, corrected on a surface for the hole's periodic images. Each functional takes the same structure, which r²SCAN+rVV10 in our DFT code relaxed, mostly from a learned potential's proposal. Each element's binding energies are tied to one measured line, so the functionals' agreement on their size shows little, and it's their changes between members that test them. The runs have a frozen core, and on our test molecules r²SCAN's 2p shifts of Al, Si, P and S were on average 6 to 7% larger than all-electron PySCF's, by up to 0.6 eV, and some metals' were off by as large a share or more. A small shift whose initial- and final-state parts nearly cancel can be off by a larger one. A member with unlike atoms of an element gives the sort that its note names. Unless the quantity names an element, that atom can be of another element from one member to the next, as the one that binds comes first. Outside metals each face has its own zero, its vacuum level, so a change of binding energy between faces includes that of their potentials, and spectra wouldn't show it as it stands. Members can differ in their site and coverage, and their own records have the known errors."], "members": [{"member": "SiMe3Cl", "note": "1s of C in SiMe3Cl, bonded to 3 H and Si; its sort is unchecked against measurements", "r²SCAN": 283.53, "RPBE": 283.62, "PBEsol": 283.5}, {"member": "SiMe3(NMe2)", "note": "1s of C in SiMe3(NMe2), bonded to 3 H and N; its sort is unchecked against measurements", "r²SCAN": 284.96, "RPBE": 284.97, "PBEsol": 284.89}], "agreement": {"margin": 0.1, "all methods": {"on_each_member's_sign": {"agree": 2, "disagree": 0}, "on_each_pair's_order": {"agree": 1, "disagree": 0}}, "RPBE against r²SCAN": {"on_each_member's_sign": {"agree": 2, "disagree": 0}, "on_each_pair's_order": {"agree": 1, "disagree": 0}, "mean_difference": 0.05, "mean_absolute_difference_as_percent_of_the_mean_size": 0.0, "mean_absolute_difference_in_changes_between_members_as_percent_of_their_mean_size": 5.6}, "PBEsol against r²SCAN": {"on_each_member's_sign": {"agree": 2, "disagree": 0}, "on_each_pair's_order": {"agree": 1, "disagree": 0}, "mean_difference": -0.05, "mean_absolute_difference_as_percent_of_the_mean_size": 0.0, "mean_absolute_difference_in_changes_between_members_as_percent_of_their_mean_size": 2.8}}}, {"quantity": "shift from the substrate's own line, of a surface atom that the species has changed, in eV", "methods_and_checks": ["Plane-wave PAW DFT in VASP 6.6.1, as the difference of total energies with and without a core hole, corrected on a surface for the hole's periodic images. Each functional takes the same structure, which r²SCAN+rVV10 in our DFT code relaxed, mostly from a learned potential's proposal. Each element's binding energies are tied to one measured line, so the functionals' agreement on their size shows little, and it's their changes between members that test them. The runs have a frozen core, and on our test molecules r²SCAN's 2p shifts of Al, Si, P and S were on average 6 to 7% larger than all-electron PySCF's, by up to 0.6 eV, and some metals' were off by as large a share or more. A small shift whose initial- and final-state parts nearly cancel can be off by a larger one. A member with unlike atoms of an element gives the sort that its note names. Unless the quantity names an element, that atom can be of another element from one member to the next, as the one that binds comes first. Outside metals each face has its own zero, its vacuum level, so a change of binding energy between faces includes that of their potentials, and spectra wouldn't show it as it stands. Members can differ in their site and coverage, and their own records have the known errors."], "members": [{"member": "SiMe3Cl", "note": "4f7/2 of surface Pt bonded to 9 Pt, and to Cl of the species; its sort is unchecked against measurements", "r²SCAN": -0.2, "RPBE": -0.22, "PBEsol": -0.21}, {"member": "SiMe3(NMe2)", "note": "4f7/2 of surface Pt bonded to 9 Pt, and to N of the species; its sort is unchecked against measurements", "r²SCAN": 0.04, "RPBE": -0.02, "PBEsol": -0.01}], "agreement": {"margin": 0.1, "all methods": {"on_each_member's_sign": {"agree": 1, "disagree": 0, "too_close_to_tell": 1}, "on_each_pair's_order": {"agree": 1, "disagree": 0}}, "RPBE against r²SCAN": {"on_each_member's_sign": {"agree": 1, "disagree": 0, "too_close_to_tell": 1}, "on_each_pair's_order": {"agree": 1, "disagree": 0}, "mean_difference": -0.04, "mean_absolute_difference_as_percent_of_the_mean_size": 33.3, "mean_absolute_difference_in_changes_between_members_as_percent_of_their_mean_size": 16.7}, "PBEsol against r²SCAN": {"on_each_member's_sign": {"agree": 1, "disagree": 0, "too_close_to_tell": 1}, "on_each_pair's_order": {"agree": 1, "disagree": 0}, "mean_difference": -0.03, "mean_absolute_difference_as_percent_of_the_mean_size": 25.0, "mean_absolute_difference_in_changes_between_members_as_percent_of_their_mean_size": 16.7}}}]}